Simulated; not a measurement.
{"formula": "YRh4ZnAl2", "space_group": "P4/mmm", "property": "Bader charges", "method": {"name": "r²SCAN, with Bader's analysis of the density", "program": "our DFT code", "known_error": "In our tests on over 100 crystals, our DFT code's and VASP's mean charges of an element differed by 0.01 e in the median, and by about 0.3 e at most, in perchlorates, where our DFT code's match a calculation with all the electrons."}, "notes": ["Sites are numbered by element in the order of the structure's list, and are given only where an element's atoms differ by 0.05 e or more.", "A Bader charge is not an oxidation state: in a salt it's usually smaller, and in an alloy it also counts how the atoms share the space.", "Our own script averages the atoms' charges, and gives any maximum of the density on a bond between two like atoms of a non-metal or metalloid to those atoms.", "Electrons between the atoms, as in an electride, count as an atom's unless the density has a maximum there."], "values": {"mean_charges_e": {"Y": 1.6, "Rh": -1.33, "Zn": 0.44, "Al": 1.63}, "charges_of_unlike_sites_e": {"Al1": 1.86, "Al2": 1.41}, "mean_basin_volumes_Å3": {"Y": 12.2, "Rh": 20.1, "Zn": 10.9, "Al": 7.5}}, "structure": {"cell": {"a": 4.351, "c": 6.26}, "sites": [["Y", "1a", 0, 0, 0], ["Rh", "4i", 0, 0.5, 0.2692], ["Zn", "1d", 0.5, 0.5, 0.5], ["Al", "1b", 0, 0, 0.5], ["Al", "1c", 0.5, 0.5, 0]], "relaxed_in": "r²SCAN", "starting_structure": "a calculated one from the Open Quantum Materials Database"}, "ground_state": {"method": "r²SCAN", "program": "our DFT code", "energy_above_hull_meV_per_atom": 78, "magnetic_order": "none"}, "run_times": {"this_property": ["Our DFT code, r²SCAN single point with Bader charges (8 atoms, 720 k-points): 26 s on 4 vCPUs (AMD EPYC)."]}}